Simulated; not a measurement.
{"formula": "GaTaO4", "space_group": "P2/c", "property": "barrier to an ion's migration", "of": {"ion": "O", "charge": -2, "mechanism": "vacancy", "path": "the easiest that leads in all three directions"}, "method": {"name": "r²SCAN in a supercell, on paths from nudged elastic bands in the learned potential PET-MAD", "program": "The DFT code, with UPET 0.3.1 and ASE 3.30 for the paths", "known_error": "For doubly charged ions in crystals without moments we have compared only four barriers with measurements, which plain r²SCAN missed by 0.1 to 0.3 eV, three of them too low."}, "notes": ["The barrier is the least energy, above the lowest form of one isolated vacancy, at which the hops that were found join into one network in three directions. The energy to make the vacancy, its binding to other defects, and zero-point motion are left out.", "The supercell has 48 atoms and repeats every 8.7 Å, with the crystal's lattice held. The vacancy is made by removing O²⁻, against a uniform background charge, so no polaron goes with it.", "The potential's own values come from structures that the learned potential PET-MAD relaxed and DFT didn't. The potential was trained on r²SCAN, and has no notion of charge.", "Within one search, any second potential only recalculates the energies, with no atom moved, and its figures aren't given here.", "An element's sites are numbered in the order in which the structure lists them.", "Fixed settings of the search for hops, unless a run says otherwise: BFGS relaxes the defect's forms to 0.015 eV/Å or for 150 steps, whichever comes first. A band starts with 5 to 9 images between its ends, and has springs of 1 eV/Å² and the improved tangent. FIRE moves it to 0.3 eV/Å or for 25 steps, and then, with its top image climbing and looser limits for the others, to 0.04 eV/Å or for 80 steps. A band that passes a resting place is split there. A top image that hasn't settled is then moved on its own, by BFGS. A hop is given up if its ends relax to other places, if over 0.12 eV/Å is left on its top image, or if an atom jumps over 2.2 Å between images. In a larger cell BFGS relaxes each form and saddle to 0.01 eV/Å or for 110 steps, with a saddle kept from moving along its band. Any band still running 120 minutes into the search is stopped, and so is any relaxation at 180 minutes.", "Fixed settings of DFT's correction of a hop: it takes up to 10 quasi-Newton steps, which start from the potential's force constants and move no atom over 0.2 Å. They end once the next is predicted to change the energy by under 0.02 eV, or 0.06 after the last that is allowed, and that change is added. A saddle whose first forces reach 0.15 eV/Å (rms) is also tested by a step off it, if any step is left.", "The values leave out spin–orbit coupling.", "The remaining notes are on the crystal's structure and ground state.", "In a wide-gap oxide of Ti, V, Nb, Ta, Mo or W, the gap in r²SCAN is typically 0 to 15% below the measured edge of absorption, by our tests."], "caution": "Some of these results are doubtful; see the notes after them.", "values": {"barrier_in_all_three_directions_eV": 1.83, "hops_calculated_in_DFT": [{"between": "O2 and O2", "length_Å": 2.57, "saddle_above_the_lowest_form_eV": 0.69}, {"between": "O1 and O1", "length_Å": 2.9, "saddle_above_the_lowest_form_eV": 1.29}, {"between": "O1 and O1", "length_Å": 2.79, "direction": "along ⟨012⟩", "saddle_above_the_lowest_form_eV": 1.32}, {"between": "O1 and O2", "length_Å": 2.79, "direction": "in the ab plane", "saddle_above_the_lowest_form_eV": 1.61}, {"between": "O1 and O2", "length_Å": 2.92, "saddle_above_the_lowest_form_eV": 1.67}, {"between": "O2 and O2", "length_Å": 2.79, "direction": "along ⟨012⟩", "saddle_above_the_lowest_form_eV": 1.67}, {"between": "O1 and O2", "length_Å": 2.79, "direction": "in the ab plane", "saddle_above_the_lowest_form_eV": 1.82}, {"between": "O1 and O1", "length_Å": 2.69, "direction": "in the ac plane", "saddle_above_the_lowest_form_eV": 1.83}, {"between": "O1 and O1", "length_Å": 2.59, "saddle_above_the_lowest_form_eV": 1.91}, {"between": "O1 and O2", "length_Å": 2.87, "saddle_above_the_lowest_form_eV": 2.17}], "energy_above_the_lowest_form_eV": {"O1": 0.0, "O2": 0.16}, "neighbours_of_the_moving_ion": {"at_the_limiting_saddle": "1 Ga at 1.93 Å and 2 Ta at 2.38 Å", "nearest_other_atom_there": "O at 2.48 Å", "nearest_Ga_there_had_they_not_moved": "1.84 Å", "nearest_Ga_when_it_is_on_its_lattice_site": "2 at 1.97 to 2.04 Å"}, "by_the_learned_potential_alone": {"barrier_in_all_three_directions_without_size_correction_eV": null, "energies_along_the_limiting_hop_without_size_correction_eV": [0.4, 0.88, 1.38, 2.29, 1.15, 0.84, 0.39], "limiting_hop_bows_by_Å": 0.3}}, "structure": {"cell": {"a": 4.595, "b": 5.574, "c": 4.966, "beta": 90.53}, "sites": [["Ga", "2e", 0, 0.1617, 0.25], ["Ta", "2f", 0.5, 0.6797, 0.25], ["O", "4g", 0.229, 0.1139, 0.9206], ["O", "4g", 0.2718, 0.386, 0.4194]], "relaxed_in": "r²SCAN", "starting_structure": "a calculated one from the Materials Cloud three-dimensional crystals database, as copied in the data set Massive Atomic Diversity"}, "ground_state": {"method": "r²SCAN", "program": "dft", "energy_above_hull_meV_per_atom": 0, "magnetic_order": "none"}, "notes_on_the_results": {"notes": ["As the potential relaxes it in this supercell, without DFT, the vacancy is lowest at O2. It is 0.40 eV higher at O1. As DFT relaxed O2, an atom moved 1.0 Å, so its energy may be another form's. As DFT relaxed O1, an atom moved 1.0 Å, so its energy may be another form's.", "The barrier isn't corrected for the strain between the defect and its periodic copies, which is often worth 0.1 eV. The potential's correction, from a cell of 288 atoms (14.9 Å), wasn't applied, since the potential is too far from r²SCAN here. By a sum over point charges, the charge's interaction with its copies makes the barrier too high by about 0.8 eV divided by the static permittivity, which wasn't calculated.", "On the potential's vacancy and saddle, r²SCAN found forces of 0.95 eV/Å (rms). Relaxing them in r²SCAN moved atoms by up to 0.98 Å. That took 9 steps for the vacancy and 1 step for the saddle.", "The easiest path, which crosses the crystal along c, takes 1.31 eV, by a calculation that rests partly on structures which only the potential PET-OMat relaxed.", "The potential's own barrier has no value, since the search failed to reach the saddle of a hop that may decide the barrier. Taken as they stand, its energies give 2.29 eV in this supercell.", "The search follows a limited number of forms and hops, and can miss a lower path. Of 22 candidate hops, 14 were followed to a saddle."]}, "run_times": {"this_property": ["The learned potential PET-MAD, relaxations and nudged elastic bands for a vacancy's hops (47 atoms, at least 14 paths, minima and saddles relaxed again with 287 atoms): 29 min on 16 vCPUs (AMD EPYC).", "The learned potential PET-MAD, finite-difference Hessian to precondition DFT's steps, 12 runs (47 atoms): 26 to 33 s each on 4 vCPUs (AMD EPYC), summing to 5.9 min.", "r²SCAN single point, 53 runs (47 atoms, 1 k-point, charged cell): 7 to 12 s each on 4 vCPUs (AMD EPYC), summing to 8.5 min.", "Together these used 8.7 vCPU-hours."]}}